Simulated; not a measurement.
{"formula": "Sc2IrPd", "space_group": "Fm-3m", "property": "Mössbauer parameters", "of": {"nucleus": "193Ir"}, "method": {"name": "r²SCAN", "program": "dft", "known_error": "In our tests its isomer shifts missed 7 measured ones by 0.12 mm/s on average, of a range of 2.5, but none was in an alloy."}, "notes": ["The parameters are for atoms at rest. They are calculated with harder PAW data than usual. Velocities are for the γ ray of 73 keV.", "The isomer shift is against Ir metal, from the density at the nucleus by a straight line that is fitted to the measured shifts of 7 sites. So few sites make the known error itself unsure, and five of them are complex ions, which we calculated in salts of our own choice.", "The values leave out spin–orbit coupling."], "structure": {"cell": {"a": 6.498}, "sites": [["Sc", "8c", 0.25, 0.25, 0.25], ["Ir", "4a", 0, 0, 0], ["Pd", "4b", 0.5, 0.5, 0.5]], "relaxed_in": "r²SCAN", "starting_structure": "a calculated one from the Alexandria database"}, "values": {"sites": {"Ir": {"isomer_shift_mm_per_s": 2.0, "quadrupole_splitting_mm_per_s": 0}}}, "ground_state": {"method": "r²SCAN", "program": "dft", "energy_above_hull_meV_per_atom": 0, "magnetic_order": "none"}, "notes_on_the_results": {"notes": ["By Löwdin's projections, Ir's d orbitals hold 8.18 electrons. These counts move charge from anions to cations, so they compare only between sites with like neighbours, and to about 0.03 electron."]}, "run_times": {"this_property": ["r²SCAN single point with electric field gradients, 2 runs (4 atoms, 800 eV cutoff): 27 s (18×18×18 k-mesh) and 67 s (24×24×24 k-mesh) on 4 vCPUs (AMD EPYC).", "r²SCAN single point (4 atoms, 15×15×15 k-mesh): 9 s on 4 vCPUs (AMD EPYC).", "Together these used 6.9 vCPU-minutes."]}}